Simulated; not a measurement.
{"material": "amorphous Ti₇₁Ta₂₉ oxide", "family": "optical oxide films and glasses", "design": {"base": "Ti", "second": "Ta", "second_percent": 29, "third": null, "third_percent": 0, "fourth": null, "fourth_percent": 0}, "nominal_atomic_percent": {"O": 68.2, "Ta": 9.22, "Ti": 22.58}, "method": "One cell of this glass, which learned potentials quenched from the melt and DFT then relaxed. One cell's values scatter about the glass's. Springs kept the hot anions from pairing. So fast a quench leaves more disorder than a real glass has, and the composition may really crystallise or unmix. VASP then calculated the cells in r²SCAN+rVV10 at one k-point, without spin. A cell counts as relaxed if no force is over 0.15 eV/Å. A learned potential proposes how the ions follow a strain or a field, and directions in which it slides are pinned. That can leave one cell's modulus a fifth too high. The moduli are Voigt's averages, an upper bound. Neighbours are counted within 1.32 times the cation's usual distance to its three nearest anions, and their means are over the cations. The mean bond length averages each kind of bond's median. The formation energy is from the elements' crystals and molecules, whose runs had their own cutoff and k-meshes, with no correction. The electrons' responses are plain r²SCAN's. The spectrum is of independent electrons on a finer mesh, with the empty bands raised by HSE06's shift. Tauc's line is fitted where α is 30,000 to 200,000 per cm, and no gap is given where it ends well below the cells' lowest transitions. The index is at 633 nm, from ε∞ in a finite field, with that spectrum's dispersion.", "check_against_measurements": {"summary": "Against measurements on dense films and bulk glasses of oxides and oxynitrides, this method's mean error, and its root-mean-square error in a change, were: density 1% low and 5% (45 cases); Young's modulus 18% low and 21% (29 cases); index 1% high and 3% (34 cases); dielectric constant κ 3% low and 37% (76 cases); Tauc gap 13% low and 23% (31 cases, and 1 with no value). Over amorphous materials of all sorts, they were 1% high and 2% for 50 bond lengths, and 1% high and 13% for 53 coordination numbers. No formation energy or thermal conductivity was compared.", "properties": {"density": {"bar": "met", "least_change_taken_as_resolved": "12%"}, "Young's modulus": {"bar": "missed, with an error in a change of 21% (23% among films), against a bar of 11% and 64% for predicting no change", "least_change_taken_as_resolved": "26%"}, "refractive index": {"bar": "missed, with an error in a change of 4.1% among films, against a bar of 3.5% and 19% for predicting no change", "least_change_taken_as_resolved": "7%"}, "dielectric constant κ": {"bar": "missed, with an error in a change of 37% (45% among films), against a bar of 15% and 90% for predicting no change", "least_change_taken_as_resolved": "57%"}, "Tauc gap": {"bar": "missed, with an error in a change of 23%, against a bar of 9% and 39% for predicting no change", "least_change_taken_as_resolved": "26%"}, "mean bond length": {"bar": "missed, with an error in a change of 2.7% among films, against a bar of 2% and 22% for predicting no change", "least_change_taken_as_resolved": "4%"}, "mean coordination number": {"bar": "missed, with an error in a change of 13% (15% among films), against a bar of 10% and 69% for predicting no change", "least_change_taken_as_resolved": "17%"}}}, "atoms_in_the_cell": {"O": 66, "Ta": 8, "Ti": 23}, "density_g_per_cm3": 5.307, "youngs_modulus_gpa": 133.452, "mean_coordination": 5.645, "mean_bond_length_angstrom": 1.947, "formation_energy_ev_per_atom": -3.215, "bulk_modulus_gpa": 101.993, "shear_modulus_gpa": 52.051, "failures": [], "structure_from_the_learned_potential": {"cubic_cell_side_angstrom": 10.418, "positions_angstrom": {"O": [[1.972, 2.906, 7.17], [5.076, 7.071, 7.602], [7.727, 10.013, 2.436], [9.67, 2.549, 7.056], [0.007, 2.389, 2.558], [0.815, 5.549, 7.034], [6.59, 3.948, 4.206], [1.017, 7.075, 0.163], [7.093, 2.497, 6.474], [2.418, 2.532, 0.69], [1.461, 4.219, 9.193], [7.962, 9.53, 5.145], [3.932, 3.855, 8.269], [3.396, 5.222, 1.023], [0.13, 7.975, 8.137], [5.885, 0.248, 4.5], [3.12, 5.065, 5.705], [1.431, 0.036, 1.976], [5.23, 4.608, 2.378], [6.915, 6.304, 2.177], [2.745, 7.78, 5.992], [3.419, 1.176, 8.651], [6.684, 4.441, 8.605], [7.849, 7.757, 0.001], [3.6, 10.284, 5.863], [0.768, 5.775, 4.302], [3.667, 10.147, 2.997], [8.981, 4.758, 3.371], [9.316, 5.718, 9.168], [10.013, 8.827, 1.141], [6.727, 10.302, 10.058], [4.553, 2.772, 5.733], [5.843, 2.067, 8.616], [5.222, 2.913, 0.452], [0.677, 1.607, 9.481], [8.514, 0.192, 7.131], [7.623, 4.615, 0.471], [2.626, 4.059, 3.36], [2.849, 6.255, 8.841], [7.67, 6.903, 7.702], [1.93, 7.931, 3.179], [2.178, 1.554, 4.565], [0.548, 0.278, 6.783], [4.454, 2.447, 3.219], [8.415, 1.745, 4.507], [10.375, 9.949, 4.297], [8.346, 2.167, 9.422], [9.381, 0.818, 1.064], [7.489, 2.574, 1.912], [5.57, 8.273, 2.606], [9.383, 9.913, 9.407], [9.563, 7.594, 3.207], [5.502, 8.215, 5.452], [8.713, 5.141, 6.043], [3.797, 7.85, 0.777], [9.762, 7.63, 5.834], [7.374, 7.027, 4.66], [1.949, 9.562, 10.126], [5.598, 6.396, 10.3], [4.137, 6.273, 3.703], [5.633, 5.036, 6.106], [0.098, 3.274, 4.922], [4.132, 9.058, 8.628], [0.635, 4.729, 1.574], [4.326, 0.176, 0.446], [5.818, 10.265, 7.228]], "Ta": [[4.593, 4.138, 4.436], [2.462, 6.667, 4.567], [8.214, 9.521, 0.537], [5.046, 6.605, 1.818], [1.014, 1.923, 5.942], [7.338, 4.469, 2.511], [5.125, 0.333, 9.058], [1.698, 5.406, 0.215]], "Ti": [[5.435, 3.5, 7.369], [3.963, 3.31, 1.585], [6.565, 8.985, 3.968], [0.817, 4.098, 3.312], [3.161, 9.58, 1.238], [9.678, 9.482, 5.933], [7.049, 0.66, 6.023], [4.305, 7.245, 9.234], [2.398, 4.917, 7.479], [8.621, 3.33, 5.707], [9.14, 6.424, 4.452], [6.892, 3.158, 9.943], [3.933, 0.855, 4.275], [7.614, 6.102, 9.538], [9.721, 6.494, 7.513], [0.395, 8.888, 2.856], [2.301, 2.437, 9.134], [0.712, 1.458, 1.147], [0.475, 8.678, 9.821], [6.461, 6.671, 6.309], [9.465, 1.221, 8.448], [8.565, 1.383, 2.712], [4.237, 8.877, 6.65]]}}, "structure_relaxed_by_dft": {"cubic_cell_side_angstrom": 10.409, "positions_angstrom": {"O": [[1.956, 2.892, 7.158], [5.061, 7.067, 7.6], [7.736, 10.0, 2.449], [9.652, 2.527, 7.038], [10.406, 2.382, 2.567], [0.83, 5.563, 7.011], [6.609, 3.924, 4.211], [1.036, 7.079, 0.206], [7.08, 2.5, 6.472], [2.424, 2.522, 0.682], [1.454, 4.202, 9.171], [7.947, 9.507, 5.151], [3.935, 3.861, 8.247], [3.395, 5.214, 1.025], [0.145, 7.963, 8.131], [5.871, 0.251, 4.494], [3.13, 5.065, 5.702], [1.424, 0.049, 1.974], [5.224, 4.606, 2.397], [6.915, 6.287, 2.159], [2.728, 7.779, 5.992], [3.418, 1.18, 8.626], [6.687, 4.436, 8.584], [7.845, 7.747, 10.404], [3.586, 10.294, 5.865], [0.761, 5.776, 4.288], [3.66, 10.13, 3.002], [8.98, 4.756, 3.356], [9.326, 5.714, 9.159], [10.001, 8.806, 1.132], [6.722, 10.295, 10.047], [4.554, 2.756, 5.728], [5.836, 2.07, 8.609], [5.233, 2.928, 0.458], [0.669, 1.6, 9.487], [8.499, 0.181, 7.123], [7.615, 4.608, 0.461], [2.637, 4.094, 3.372], [2.834, 6.238, 8.846], [7.661, 6.887, 7.694], [1.911, 7.931, 3.184], [2.175, 1.574, 4.539], [0.54, 0.274, 6.807], [4.446, 2.445, 3.208], [8.415, 1.715, 4.529], [10.361, 9.97, 4.3], [8.343, 2.157, 9.419], [9.377, 0.804, 1.07], [7.498, 2.556, 1.919], [5.582, 8.278, 2.594], [9.376, 9.897, 9.397], [9.546, 7.611, 3.211], [5.489, 8.217, 5.45], [8.736, 5.138, 6.034], [3.791, 7.845, 0.786], [9.738, 7.625, 5.835], [7.359, 7.011, 4.652], [1.953, 9.555, 10.119], [5.592, 6.397, 10.279], [4.144, 6.302, 3.695], [5.636, 5.04, 6.084], [0.093, 3.277, 4.918], [4.114, 9.056, 8.615], [0.65, 4.693, 1.565], [4.329, 0.195, 0.452], [5.812, 10.263, 7.217]], "Ta": [[4.602, 4.138, 4.444], [2.465, 6.655, 4.564], [8.207, 9.516, 0.542], [5.046, 6.605, 1.817], [0.999, 1.91, 5.927], [7.326, 4.45, 2.498], [5.116, 0.332, 9.045], [1.701, 5.402, 0.199]], "Ti": [[5.449, 3.495, 7.364], [3.959, 3.307, 1.588], [6.564, 8.976, 3.964], [0.816, 4.099, 3.311], [3.162, 9.583, 1.243], [9.664, 9.477, 5.936], [7.036, 0.66, 6.012], [4.291, 7.24, 9.231], [2.401, 4.899, 7.471], [8.605, 3.334, 5.695], [9.129, 6.416, 4.434], [6.888, 3.15, 9.927], [3.921, 0.863, 4.279], [7.613, 6.096, 9.533], [9.72, 6.483, 7.5], [0.395, 8.901, 2.851], [2.289, 2.424, 9.125], [0.705, 1.467, 1.145], [0.48, 8.666, 9.813], [6.443, 6.684, 6.303], [9.459, 1.2, 8.445], [8.578, 1.374, 2.728], [4.211, 8.871, 6.645]]}}, "run_times": ["melt and quench on the learned potential PET-MAD-S 1.6 (with VASP's single points, to correct its pressure), 4 runs (97 to 104 atoms): 7,814 to 9,356 s each on 4 vCPUs (AMD EPYC).", "r²SCAN+rVV10 relaxation in VASP, 6 runs (97 to 104 atoms): 406 to 6,473 s each on 16 vCPUs (AMD EPYC, Intel Xeon).", "r²SCAN response to a field in VASP, 4 runs (97 to 104 atoms): 1,071 to 2,686 s each on 16 vCPUs (AMD EPYC, Intel Xeon).", "r²SCAN+rVV10 force constants in VASP, 4 runs (97 to 104 atoms): 723 to 1,175 s each on 16 vCPUs (AMD EPYC, Intel Xeon).", "r²SCAN+rVV10 elastic constants in VASP, 6 runs (97 to 104 atoms): 631 to 3,442 s each on 16 vCPUs (AMD EPYC, Intel Xeon).", "HSE06 levels in VASP, 4 runs (97 to 104 atoms): 203 to 495 s each on 16 vCPUs (AMD EPYC, Intel Xeon).", "r²SCAN optical spectrum in VASP, 4 runs (97 to 104 atoms): 633 to 1,307 s each on 16 vCPUs (AMD EPYC, Intel Xeon).", "melt and quench on the learned potential PET-MAD-S 1.6, 2 runs (97 to 104 atoms): 4,672 to 5,036 s each on 4 vCPUs (Intel Xeon)."]}